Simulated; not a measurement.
{"formula": "LaScAg2", "space_group": "P4/mmm", "property": "optical response and colour of a metal", "method": {"name": "r²SCAN", "program": "dft", "known_error": "In our tests on 21 metals, its reflectance near 633 nm missed the measured one by 4 percentage points in the median, but by 19 to 28 in copper, TiN and AuAl₂, and in an earlier test by 38 in VN."}, "notes": ["The spectrum is that of independent particles, without local fields or spin–orbit coupling. The free electrons' damping isn't calculated, but taken as 0.1 eV. The transitions between bands are smeared by 0.1 eV, and their lifetimes, which would smooth peaks and dips, are left out.", "A reflectance is a flat surface's at normal incidence, and the colour is that of its mirror reflection in daylight. They and ε are means over polarisations. The film is free-standing and has that mean ε, and the sunlight is AM1.5G. The sphere is far smaller than the wavelength, and a value for a range is a mean over photon energy. The dip is the lowest clear local minimum from 390 to 750 nm, and its place is only rough.", "r²SCAN puts the filled d bands of Ag too high, so any transitions from them begin too low, in a true metal by some tenths of an eV. r²SCAN misplaces the f levels of La, so the transitions from or to them are unreliable.", "The lowest plasmon is taken as the first energy at which ε₁ rises through zero with an ε₂ under 2, or under 5 if that zero is sharp. The strongest peak of energy loss can lie far higher. Over 8 eV ε₁ often grazes zero, so the plasmon can be many eV wide, and another zero could have counted. Its energy hasn't been tested against measurement."], "structure": {"cell": {"a": 3.497, "c": 7.619}, "sites": [["La", "1a", 0, 0, 0], ["Sc", "1b", 0, 0, 0.5], ["Ag", "2h", 0.5, 0.5, 0.2967]], "relaxed_in": "r²SCAN", "starting_structure": "a calculated one from the Alexandria database"}, "values": {"unscreened_plasma_energy_of_free_electrons_eV": 4.5, "least_unscreened_plasma_energy_over_polarisations_eV": 3.62, "polarisation_of_plasmon_and_onset": "across c", "lowest_plasmon_eV": 11.0, "interband_onset_eV": null, "reflectance_percent": {"450 nm": 51, "550 nm": 47, "633 nm": 53, "650 nm": 55}, "permittivity_at_633_nm": {"ε1": -3.8, "ε2": 12}, "dip_in_reflectance": {"wavelength_nm": 540, "reflectance_percent": 47}, "interband_ε2": {"0.5 eV": 81, "0.75 eV": 53, "1 eV": 23, "1.25 eV": 14, "1.5 eV": 14, "2 eV": 11, "3 eV": 8.2, "5 eV": 5.5}, "plasmonic_quality_−ε1/ε2_at_633_nm": 0.33, "colour_CIELAB": {"L*": 76, "a*": 3, "b*": -1, "C*": 3}, "sunlight_absorbed_by_an_opaque_piece_percent": 39, "daylight_through_a_10_nm_film_percent": 35, "width_of_hyperbolic_range_eV": 0.0, "absorption_of_a_small_sphere_in_water_um2_per_um3": {"400 to 700 nm": 25, "700 to 1350 nm": 7.3}, "mean_interband_ε2_from_800_to_2500_nm": 35}, "ground_state": {"method": "r²SCAN", "program": "dft", "energy_above_hull_meV_per_atom": 19, "magnetic_order": "none"}, "notes_on_the_results": {"notes": ["The free electrons' plasma energy is 4.50 eV (4.9 across c and 3.6 along c). The plasmon is given for light polarised across c, where the crystal conducts best. That polarisation's ε₁ first rises through zero at 2.21 eV, but with an ε₂ of 13 that is too damped to count as a plasmon. The lowest zero that is sharp, or has little loss, is the plasmon at 11.00 eV.", "Up to 8 eV, the mean ε₂ of the transitions between bands has local peaks of 82 at 0.5 eV and 7.4 at 6.5 eV. For light polarised across c, the ε₂ of the transitions between bands is already over 1 at 0.3 eV, the lowest energy that is looked at, so no onset is given. A clear window, in which it stays under 1 just above the plasmon, is looked for only where the plasmon lies under 5 eV.", "At 633 nm, by axis, ε is −2.3 + 12i across c and −6.8 + 10i along c. Depending on the polarisation, it reflects 50% across c and 60% along c, a contrast of 10 points.", "Between 0.5 and 5 eV, a small sphere of it in water absorbs with its most prominent peak at 3.64 eV, where its cross-section for each volume is 62 μm² per μm³ and ε is −1.8 + 5.5i for the polarisation that absorbs most. The sphere's plasmon needs ε₁ near −3.5 and a small ε₂.", "From 5.85 eV to 6.56 eV, ε₁ is negative for one polarisation and positive for another, and that is the widest of several such stretches. But to count as hyperbolic it has to be larger in size than ε₂ in both, and no such range is 0.05 eV wide. Within that stretch it comes nearest at 6.44 eV, where ε is −1.3 + 6.6i across c and 1.5 + 7.7i along c."]}, "run_times": {"this_property": ["r²SCAN single point with independent-particle optics (4 atoms, 648 k-points, 324-point k-mesh for the optics, 76 bands, k·p interpolation between the k-points): 34 s on 4 vCPUs (AMD EPYC)."]}}